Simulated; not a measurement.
{"formula": "NiSnO3", "space_group": "R3c", "property": "lattice thermal conductivity", "of": {"temperature_K": 600}, "method": {"name": "the phonons' Boltzmann equation with three-phonon, four-phonon and isotope scattering but none by spins, and wave-like tunnelling between branches, on forces from r²SCAN+U", "program": "The DFT code, phono3py 4.13 and FourPhonon 1.3, with our own scripts for the force constants", "known_error": "In our test of r²SCAN near 300 K on 44 crystals that are bonded in three dimensions, it lay typically 13% above single crystals' measured values and 50% above polycrystals', and one in ten was off by a factor of 2. None of those was a metal or a magnet, or held hydrogen."}, "notes": ["The crystal is taken as perfectly ordered, and any mixing of its elements on one kind of site, as in a solid solution, would usually lower the conductivity, and greatly if their masses differ widely.", "The conductivity is a mean over directions, for the perfect lattice as it is at 0 K, whether or not that survives to this temperature.", "The force constants were fitted to the forces in 142 randomly displaced supercells, with Born charges found by perturbation theory with PBEsol+U, on the crystal as relaxed in that, with a U of 6.2 eV on Ni.", "The forces are those of the antiferromagnetic state that was calculated, at 0 K. Heat that the spins carry is left out, and so is their scattering of phonons. That scattering would lower the lattice's part, above all where the spins are disordered. In our test at 300 K, MnF₂, MnO and MnTe, and NiO and Fe₂O₃ with a U, came out at 0.7 to 1.4 times their measured conductivities, but Cr₂O₃ at 3.4 times.", "The strongest bonds set the cubic forces' share, which says little of a loosely held atom.", "The carriers' medians are weighted by the heat that each mode carries, and that of the free path needn't be the product of the other two. These medians follow whichever modes still carry the heat, so more scattering can raise them.", "Branches are counted from the lowest at each wavevector.", "The phonons' mesh has 1,089 wavevectors, and a listed mode's share of the heat is that of all its equivalent wavevectors together. The modes nearest Γ also stand for the longer waves that the mesh misses, so their shares, and those of the lowest frequencies, depend on the mesh.", "Tunnelling between branches is in the conductivity, and is left out of the shares of the heat and of the medians.", "The grains' walls are taken to scatter every phonon. The values by axis within one grain have the bulk crystal's tunnelling.", "The heat capacity and the diffusivity too are the vibrations' alone.", "Wavevectors q are in the reciprocal axes of the conventional cell.", "The values leave out spin–orbit coupling.", "The remaining notes are on the crystal's structure and ground state.", "In our tests on oxides of divalent Mn or Ni, the gap in r²SCAN with a U was mostly too narrow, by up to 1.8 eV.", "r²SCAN+U can choose the wrong magnetic order, or give one to a crystal that really has none."], "caution": "The crystal's structure or ground state is in some doubt; see the notes after the results.", "structure": {"cell": {"a": 5.221, "c": 14.012}, "sites": [["Ni", "6a", 0, 0, 0], ["Sn", "6a", 0, 0, 0.2048], ["O", "18b", 0.0332, 0.3647, 0.2691]], "relaxed_in": "r²SCAN+U (U = 2.4 eV on Ni)", "starting_structure": "a calculated one from the Alexandria database"}, "values": {"conductivity_W_per_m_K": 8.7, "conductivity_by_axis_W_per_m_K": {"a": 8.3, "b": 8.3, "c": 9.5}, "isotopically_pure_conductivity_W_per_m_K": 8.8, "conductivity_in_100_nm_grains_W_per_m_K": 5.4, "conductivity_by_axis_within_one_100_nm_grain_W_per_m_K": {"a": 5.3, "b": 5.3, "c": 5.7}, "frequency_below_which_heat_is_carried_in_100_nm_grains_cm-1": {"50%": 97, "90%": 240}, "percent_of_heat_by_the_lowest_three_branches_in_100_nm_grains": 76, "lattice_thermal_diffusivity_mm2_per_s": 2.5, "isochoric_heat_capacity_MJ_per_m3_K": 3.49, "heat_carriers": {"median_free_path_nm": 49, "median_speed_km_per_s": 3.4, "median_lifetime_ps": 11, "percent_of_heat_capacity_that_carries_half_the_heat": 0.54}, "frequency_below_which_heat_is_carried_cm-1": {"50%": 70, "90%": 206}, "percent_of_heat_by_frequency_cm-1": {"0 to 50": 32, "50 to 100": 37, "100 to 150": 17, "150 to 200": 3, "200 to 250": 5, "250 to 300": 2, "over 300": 3}, "percent_of_heat_by_branch": {"1": 37, "2": 20, "3": 28, "4": 2, "5": 1, "6": 1, "7 to 30": 10}, "modes_that_carry_the_most_heat": [{"branch": 3, "at": "q = (1/11, 0, 0)", "equivalent_wavevectors": 6, "frequency_cm-1": 46, "speed_km_per_s": 6.8, "lifetime_ps": 33, "percent_of_heat": 6.2}, {"branch": 1, "at": "q = (1/11, 0, 0)", "equivalent_wavevectors": 6, "frequency_cm-1": 24, "speed_km_per_s": 3.6, "lifetime_ps": 100, "percent_of_heat": 5.5}, {"branch": 3, "at": "q = (0, 0, 1/3)", "equivalent_wavevectors": 2, "frequency_cm-1": 50, "speed_km_per_s": 6.2, "lifetime_ps": 67, "percent_of_heat": 4.9}, {"branch": 1, "at": "q = (1/11, 0, 1/3)", "equivalent_wavevectors": 6, "frequency_cm-1": 36, "speed_km_per_s": 3.4, "lifetime_ps": 98, "percent_of_heat": 4.8}, {"branch": 1, "at": "q = (0, 1/11, 1/3)", "equivalent_wavevectors": 6, "frequency_cm-1": 36, "speed_km_per_s": 3.4, "lifetime_ps": 68, "percent_of_heat": 3.3}, {"branch": 2, "at": "q = (1/11, 0, 0)", "equivalent_wavevectors": 6, "frequency_cm-1": 26, "speed_km_per_s": 3.9, "lifetime_ps": 46, "percent_of_heat": 2.7}, {"branch": 3, "at": "q = (1/11, 0, 1/3)", "equivalent_wavevectors": 6, "frequency_cm-1": 69, "speed_km_per_s": 6.5, "lifetime_ps": 12, "percent_of_heat": 2.0}, {"branch": 1, "at": "q = (1/11, 1/11, 1/3)", "equivalent_wavevectors": 12, "frequency_cm-1": 49, "speed_km_per_s": 3.3, "lifetime_ps": 28, "percent_of_heat": 2.0}], "heat_capacity_weighted_anharmonic_linewidth_percent_of_frequency": 2.7, "cubic_forces_at_classical_thermal_displacements_percent_of_harmonic": 21, "four_phonon_percent_of_heat_carrying_phonons_scattering": 5, "tunnelling_percent_of_conductivity": 5}, "ground_state": {"method": "r²SCAN+U", "program": "dft", "energy_above_hull_meV_per_atom": 22, "magnetic_order": "antiferromagnetic"}, "notes_on_the_results": {"notes": ["The conductivity would be 5% higher without four-phonon scattering, and unchanged in the relaxation-time approximation.", "Our own correction for the longest sound waves, which phono3py's mesh samples poorly, gives 14% of the conductivity.", "Tunnelling isn't calculated again for the mean values without four-phonon scattering, with one isotope of each element and in grains, but is held at 0.42 W/(m K).", "By the fitted force constants, the lowest optical mode at Γ is 170 cm⁻¹, moving the atoms mostly along c, with 50% of its kinetic energy on Sn and 47% on Ni; and the lowest mode of the waves that double the cell, at q = (0, 1/2, 1), is 108 cm⁻¹, with 69% of its kinetic energy on Sn, 18% on Ni and 14% on O.", "A separate calculation of its harmonic spectrum, by frozen waves, found no imaginary mode at its own wavevectors.", "The remaining notes are on the crystal's structure and ground state.", "Learned potentials relaxed some other structures of this formula and put them higher, and DFT didn't calculate them, so one may still be lower."]}, "run_times": {"this_property": ["Drawing of randomly displaced supercells: 2 s on 4 vCPUs (AMD EPYC).", "r²SCAN+U single point, 110 runs (spin-polarised): from 12 s (50 atoms, 6 k-points) to 27 s (50 atoms, 9 k-points) on 16 vCPUs (AMD EPYC), summing to 31 min.", "r²SCAN+U single point, 36 runs (30 atoms, spin-polarised): from 20 s (9 k-points) to 50 s (12 k-points) on 4 vCPUs (AMD EPYC), summing to 16 min.", "PBEsol+U single point, 2 runs (10 atoms, spin-polarised): 7 s (108 k-points) and 20 s (7×7×7 k-mesh) on 4 vCPUs (AMD EPYC).", "PBEsol+U relaxation (10 atoms, 108 k-points, spin-polarised, 5 steps): 11 s on 4 vCPUs (AMD EPYC).", "PBEsol+U single point with band energies (10 atoms, 7×7×7 k-mesh, bands at 92 k-points, spin-polarised): 8 s on 16 vCPUs (AMD EPYC).", "PBEsol+U single point with band energies, 2 runs (10 atoms, 7×7×7 k-mesh, spin-polarised): 20 s (bands at 33 k-points) and 25 s (bands at 30 k-points) on 4 vCPUs (AMD EPYC).", "PBEsol+U DFPT permittivity and Born charges with their ground state (10 atoms, 5×5×5 k-mesh, 6×6×6 k-mesh for the field's response in a reduced basis, 800-point k-mesh for the sum of the electric susceptibility, spin-polarised): 2.4 min on 16 vCPUs (AMD EPYC).", "phono3py and FourPhonon, phonon Boltzmann transport with three-phonon scattering and randomly sampled four-phonon processes, after a fit of force constants to given forces (10 atoms, 1,089 three-phonon q-points): 3.9 min on 16 vCPUs (AMD EPYC).", "Together these used 11 vCPU-hours."]}}